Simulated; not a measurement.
{"formula": "Sc3MnC4", "space_group": "Immm", "property": "magnetic ground state among collinear orders", "method": {"name": "r²SCAN", "program": "dft", "known_error": "On metals of V to Ni other than oxides and halides in our tests, it told rightly whether a magnet has a net moment or is an antiferromagnet in 82 of 96, made strong magnets' net moments 14% too large on average, and gave moments to 13 of 22 that have no magnetic order. Its competing phases and elements may have used one too. Put on one zero, their energies agreed within 0.13 meV per atom in nine of ten, but about one magnetic run in fifty ended in another state."}, "notes": ["The moments are spins alone, and a site's is that within a sphere whose radius is about 0.4 of its atom's shortest bond.", "r²SCAN can give a metal moments that are too large, or that the real one lacks, and can choose the wrong order."], "caution": "Some of these results are doubtful; see the notes after them.", "values": {"magnetic_order": "antiferromagnetic", "kind_of_order_is_decided_in_this_method": true, "net_moment_μB_per_formula_unit": 0.0, "site_moments_μB": {"Mn": [2.56, -2.56]}, "list_of_orders": [{"order": "the ground state's order (spins opposed in none of the Mn–Mn pairs at 3.45 Å, all at 4.41 Å and half at 6.62 Å)", "energy_meV_per_magnetic_atom": -38}, {"order": "spins opposed in none of the Mn–Mn pairs at 3.45 Å, half at 4.41 Å and 3/4 at 6.62 Å", "energy_meV_per_magnetic_atom": -32}, {"order": "spins opposed in none of the Mn–Mn pairs at 3.45 Å, none at 4.41 Å and all at 6.62 Å", "energy_meV_per_magnetic_atom": -10.0}, {"order": "parallel spins", "energy_meV_per_magnetic_atom": 0}, {"order": "spins opposed in all of the Mn–Mn pairs at 3.45 Å, all at 4.41 Å and half at 6.62 Å", "energy_meV_per_magnetic_atom": 117}]}, "structure": {"cell": {"a": 3.437, "b": 4.413, "c": 12.042}, "sites": [["Sc", "2a", 0, 0, 0], ["Sc", "4j", 0.5, 0, 0.3096], ["Mn", "2c", 0.5, 0.5, 0], ["C", "8l", 0, 0.3346, 0.3749]], "relaxed_in": "r²SCAN", "starting_structure": "a calculated one, made by putting other elements into a structure from the Materials Project or the Crystallography Open Database and relaxing it with the learned potential PET-OMat"}, "ground_state": {"method": "r²SCAN", "program": "dft", "energy_above_hull_meV_per_atom": 0}, "notes_on_the_results": {"notes": ["By their coarse meshes of k-points, the list's energies can be several meV off.", "Spins are parallel out to 3.44 Å, and opposed in all of the Mn–Mn pairs at 4.41 Å and in all at 5.59 Å. The spins form alternating (011) layers, 4.1 Å apart.", "This is the lowest state found from 13 collinear starts. The list's distances and energies, per Mn, are from rougher runs with fewer k-points, on the structure relaxed from parallel spins. With the two compared states relaxed and with the full k-points, this state lies 43 meV per Mn below parallel spins. The list leaves out further states, from +37 up."]}}